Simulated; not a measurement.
{"formula": "MgGa2O4", "space_group": "R3m", "property": "Raman spectrum", "method": {"name": "harmonic modes at Γ, from force constants, Born charges and Raman tensors by perturbation theory in r²SCAN, with Placzek's formula for a powder's areas at 532 nm and 300 K, off resonance", "program": "The DFT code, with our own scripts for the modes, their symmetries and their areas", "known_error": "In our tests on 40 insulators, half of 110 measured Raman lines were met within 1.4%, and nine in ten within 7%; the line of largest area was the one that is measured strongest in 8 of 10 crystals (whose spectra we took from memory), and no efficiency was set against a measured one."}, "notes": ["Strongest means of largest area. Widths aren't calculated, and a narrow line may stand taller.", "Only a few kinds of bond are examined in naming a mode's motion, so it may also stretch others.", "Stability away from Γ wasn't calculated.", "The remaining notes are on the crystal's structure and ground state.", "The gap in r²SCAN is typically 20 to 30% too narrow, by our tests."], "caution": "The crystal's structure or ground state is in some doubt; see the notes after the results.", "values": {"lines_allowed_by_symmetry": 23, "strongest_line_cm-1": 685, "strongest_line_percent_of_area": 29, "strongest_line_efficiency_1e-9_per_cm_per_sr": 17, "total_efficiency_1e-9_per_cm_per_sr": 59, "lines": [{"frequency_cm-1": 144, "symmetry": "E", "area_percent_of_strongest": 8, "kinetic_energy_and_motion": "Ga 81%"}, {"frequency_cm-1": 195, "symmetry": "E", "area_percent_of_strongest": 2, "kinetic_energy_and_motion": "Ga 90%"}, {"frequency_cm-1": 209, "symmetry": "A1", "area_percent_of_strongest": 11, "kinetic_energy_and_motion": "Ga 78%"}, {"frequency_cm-1": 244, "symmetry": "E", "area_percent_of_strongest": 13, "kinetic_energy_and_motion": "Ga 65%, Mg 20%"}, {"frequency_cm-1": 271, "symmetry": "E", "area_percent_of_strongest": 8, "kinetic_energy_and_motion": "Mg 50%, Ga 25%, O 24%"}, {"frequency_cm-1": 272, "symmetry": "A1", "area_percent_of_strongest": 22, "kinetic_energy_and_motion": "Mg 46%, O 30%, Ga 24%"}, {"frequency_cm-1": 332, "symmetry": "E", "area_percent_of_strongest": 8, "kinetic_energy_and_motion": "O 98%; stretches Ga–O"}, {"frequency_cm-1": 356, "symmetry": "E", "area_percent_of_strongest": 17, "kinetic_energy_and_motion": "O 92%"}, {"frequency_cm-1": 376, "symmetry": "E", "area_percent_of_strongest": 8, "kinetic_energy_and_motion": "O 81%, Ga 18%; stretches Ga–O"}, {"frequency_cm-1": 385, "symmetry": "A1", "area_percent_of_strongest": 6, "kinetic_energy_and_motion": "Ga 68%, Mg 22%"}, {"frequency_cm-1": 401, "symmetry": "A1", "area_percent_of_strongest": 2, "kinetic_energy_and_motion": "O 52%, Ga 32%, Mg 17%; stretches Ga–O"}, {"frequency_cm-1": 422, "symmetry": "E", "area_percent_of_strongest": 3, "kinetic_energy_and_motion": "O 36%, Ga 35%, Mg 29%"}, {"frequency_cm-1": 437, "symmetry": "E", "area_percent_of_strongest": 8, "kinetic_energy_and_motion": "O 49%, Mg 46%; stretches Mg–O"}, {"frequency_cm-1": 457, "symmetry": "A1", "area_percent_of_strongest": 24, "kinetic_energy_and_motion": "O 53%, Ga 28%, Mg 19%; stretches Ga–O"}, {"frequency_cm-1": 488, "symmetry": "A1", "area_percent_of_strongest": 4, "kinetic_energy_and_motion": "Mg 59%, O 36%; stretches Mg–O"}, {"frequency_cm-1": 506, "symmetry": "E", "area_percent_of_strongest": 9, "kinetic_energy_and_motion": "O 83%; stretches Ga–O"}, {"frequency_cm-1": 552, "symmetry": "E", "area_percent_of_strongest": 10, "kinetic_energy_and_motion": "O 97%; stretches Ga–O"}, {"frequency_cm-1": 552, "symmetry": "A1", "area_percent_of_strongest": 15, "kinetic_energy_and_motion": "O 93%"}, {"frequency_cm-1": 584, "symmetry": "E", "area_percent_of_strongest": 27, "kinetic_energy_and_motion": "O 91%; stretches Ga–O"}, {"frequency_cm-1": 607, "symmetry": "A1", "area_percent_of_strongest": 15, "kinetic_energy_and_motion": "O 86%; stretches Mg–O"}, {"frequency_cm-1": 645, "symmetry": "E", "area_percent_of_strongest": 17, "kinetic_energy_and_motion": "O 87%; stretches Mg–O and Ga–O"}, {"frequency_cm-1": 685, "symmetry": "A1", "area_percent_of_strongest": 100, "kinetic_energy_and_motion": "O 99%; stretches Ga–O"}, {"frequency_cm-1": 721, "symmetry": "A1", "area_percent_of_strongest": 14, "kinetic_energy_and_motion": "O 99%; stretches Ga–O and Mg–O"}], "optical_modes_by_where_symmetry_allows_them": {"Raman and infrared": "10A1 + 13E", "neither Raman nor infrared": "3A2"}, "mean_electronic_permittivity": 3.56}, "structure": {"cell": {"a": 5.879, "c": 14.365}, "sites": [["Mg", "3a", 0, 0, 0], ["Mg", "3a", 0, 0, 0.377], ["Ga", "3a", 0, 0, 0.6184], ["Ga", "9b", 0.1707, 0.8293, 0.8304], ["O", "3a", 0, 0, 0.2402], ["O", "3a", 0, 0, 0.7531], ["O", "9b", 0.1544, 0.8456, 0.0893], ["O", "9b", 0.1753, 0.8247, 0.5762]], "relaxed_in": "r²SCAN", "starting_structure": "a calculated one from the Materials Project"}, "ground_state": {"method": "r²SCAN", "program": "dft", "energy_above_hull_meV_per_atom": 33, "magnetic_order": "none"}, "notes_on_the_results": {"notes": ["In the vibration at 685 cm⁻¹, with the largest move of an atom taken as 0.1 Å, the first-order changes of length include −0.05 to +0.10 Å for Ga–O (1.89 to 2.06 Å long, and changing most at 1.89) and −0.06 to +0.02 Å for Mg–O (1.94 to 2.07 Å long, and changing most at 2.07).", "For the three strongest lines, the sites with at least 15% of the kinetic energy are: O4 (75%) in the A1 line at 685 cm⁻¹; O4 (53%) and O3 (25%) in the E line at 584 cm⁻¹; O2 (27%), Ga2 (22%), Mg1 (19%) and O3 (18%) in the A1 line at 457 cm⁻¹. An element's sites are numbered in the structure's order.", "Polar modes are given at their transverse frequencies, with only the Raman area that is scattered within about 15 cm⁻¹ of those. Their longitudinal and oblique waves scatter at other frequencies, up to 729 cm⁻¹, and are left out of the lines, the total and the shares.", "The remaining notes are on the crystal's structure and ground state.", "The crystal lies 33 meV per atom above another structure of this formula, one from OQMD in space group P4_122."]}, "run_times": {"this_property": ["r²SCAN DFPT Γ-point phonons, permittivity and Born charges with their ground state (14 atoms, 4×4×4 k-mesh, further k-points of its own for the field's response): 36 s on 16 vCPUs (Intel Xeon).", "r²SCAN DFPT Raman tensors and χ⁽²⁾ with their ground state (14 atoms, 3×3×3 k-mesh, 5×5×5 k-mesh for the density and further k-points of its own for the field's response): 1.7 min on 16 vCPUs (Intel Xeon).", "Together these used 37 vCPU-minutes."]}}